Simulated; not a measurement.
{"formula": "Ca3Mn2O7", "space_group": "Cmc2_1", "property": "Bader charges", "method": {"name": "r²SCAN+U (U = 1.7 eV on Mn), with Bader's analysis of the density", "program": "our DFT code", "known_error": "In our tests on over 100 crystals, our DFT code's and VASP's mean charges of an element differed by 0.01 e in the median, and by about 0.3 e at most, in perchlorates, where our DFT code's match a calculation with all the electrons."}, "notes": ["Sites are numbered by element in the order of the structure's list, and are given only where an element's atoms differ by 0.05 e or more.", "A Bader charge is not an oxidation state: in a salt it's usually smaller, and in an alloy it also counts how the atoms share the space.", "Our own script averages the atoms' charges, and gives any maximum of the density on a bond between two like atoms of a non-metal or metalloid to those atoms.", "The remaining notes are on the crystal's structure and ground state.", "In our tests on oxides, the gap in r²SCAN with a U missed measured ones by 0.5 eV on average, and was about as often too wide as too narrow.", "r²SCAN+U can choose the wrong magnetic order, or give one to a crystal that really has none."], "structure": {"cell": {"a": 19.328, "b": 5.244, "c": 5.243}, "sites": [["Ca", "4a", 0, 0.253, 0], ["Ca", "8b", 0.1866, 0.2562, 0.9436], ["Mn", "8b", 0.098, 0.2492, 0.4688], ["O", "4a", 0, 0.1929, 0.46], ["O", "8b", 0.0866, 0.4618, 0.7574], ["O", "8b", 0.108, 0.0373, 0.1822], ["O", "8b", 0.1955, 0.2913, 0.4743]], "relaxed_in": "r²SCAN+U (U = 1.7 eV on Mn)", "starting_structure": "a measured one from the Crystallography Open Database"}, "values": {"mean_charges_e": {"Ca": 1.59, "Mn": 2.01, "O": -1.26}, "charges_of_unlike_sites_e": {"O1": -1.24, "O2": -1.23, "O3": -1.22, "O4": -1.33}, "mean_basin_volumes_Å3": {"Ca": 11.3, "Mn": 6.5, "O": 12.3}}, "ground_state": {"method": "r²SCAN+U", "program": "our DFT code", "energy_above_hull_meV_per_atom": 5, "magnetic_order": "antiferromagnetic"}, "run_times": {"this_property": ["Our DFT code, r²SCAN+U single point with Bader charges (24 atoms, 160 k-points, spin-polarised): 75 s on 16 vCPUs (AMD EPYC)."]}}